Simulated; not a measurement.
{"formula": "LiI", "space_group": "Fm-3m", "property": "the electronic and static permittivities, Born charges and optical vibrations at Γ", "method": {"name": "the dielectric response, starting from the crystal as relaxed in HSE06+D3", "program": "our DFT code", "run_in": "HSE06+D3", "as_run": ["Our DFT code calculated the response to a field and the vibrations at Γ by perturbation theory in HSE06+D3, for the relaxed crystal."], "by_quantity": ["birefringence: HSE06+D3, of the electrons alone, at long wavelengths; in size", "refractive index: HSE06+D3, of the electrons alone, at long wavelengths"], "in_general": "Perturbation theory gives the electronic permittivity and, except in most magnets, the Born charges. Where it can't take the ground state's functional, another stands in. Harmonic vibrations give the ions' part. Against measurements, r²SCAN's electronic permittivity was typically 5% off (HSE06's 2%), at worst 31% high or 66% low, and the top frequency 3%. Across 120 crystals, r²SCAN's static permittivity was typically 4% off below 20, and 21% above. Our DFT code gives the electrons' response and force constants. A repeat uses VASP. Our own scripts take slopes where runs give only forces or Berry phases, impose symmetry and sum rules, find the modes, and apply Gonze and Lee's formulas."}, "notes": ["Our DFT code calculated the response to a field and the vibrations at Γ by perturbation theory in HSE06+D3, for the relaxed crystal."], "structure": {"cell": {"a": 5.813}, "sites": [["Li", "4a", 0, 0, 0], ["I", "4b", 0.5, 0.5, 0.5]], "relaxed_in": "HSE06+D3", "starting_structure": "a measured one from the Crystallography Open Database"}, "values": {"electronic_permittivity": 4.13, "static_permittivity": 12.5, "refractive_index": 2.032, "birefringence": 0, "lowest_optical_vibration_at_Γ_in_cm⁻¹": 174, "highest_vibration_at_Γ_without_the_longitudinal_shift_in_cm⁻¹": 174, "highest_vibration_at_Γ_with_the_longitudinal_shift_in_cm⁻¹": 304}, "notes_on_the_results": {"notes": ["Electronic permittivity ε∞, with the ions held: 4.13. Well below the gap and above the vibrations, the mean gives a refractive index of 2.032.", "Born charges in e, as means over directions: Li +1.30, I −1.30.", "Static permittivity, with the ions free and the cell held: 12.5. The ions' part comes from the vibration at 174 cm⁻¹, whose kinetic energy is 95% Li.", "Optical vibrations at Γ, without the longitudinal shift, in cm⁻¹: 174* (×3). Those marked * are infrared-active. With the field that a long polar wave brings, the highest frequency in any direction is 304 cm⁻¹."]}, "run_times": {"this_calculation": ["Our DFT code, HSE06+D3 DFPT Γ-point phonons with their ground state (2 atoms, 6×6×6 k-mesh): 15 s on 16 vCPUs (Intel Xeon).", "Our DFT code, HSE06 single point (2 atoms, 4×4×4 k-mesh): 3 s on 16 vCPUs (Intel Xeon).", "Our DFT code, HSE06 DFPT permittivity and Born charges with their ground state (2 atoms, 4×4×4 k-mesh, 4×4×4 k-mesh for the field's response in a reduced basis, 3×3×3 k-mesh for the exact exchange in that response): 20 s on 16 vCPUs (Intel Xeon).", "Together these used 10 vCPU-minutes."]}}